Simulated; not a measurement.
{"formula": "CoRuS4", "space_group": "P2_1/c", "property": "orbital make-up of the electronic states", "method": {"name": "r²SCAN, with Löwdin's projections of the states", "program": "our DFT code", "known_error": "In our tests on 61 crystals, our DFT code and VASP agreed within 0.05 eV on a centre and 1 point on a share nine times in ten, but another choice of orbitals often changes a share by 10 to 60% of itself, and typically moves a centre by 0.1 eV, or by 0.3 for an early metal's d and 0.7 for a metal's p."}, "notes": ["Our DFT code projects the states on free atoms' orbitals, made orthogonal by Löwdin's method, and our own script averages over energy, so counts and shares are approximate.", "A shell's centre is the mean energy of the middle 80% of its filled states, over all its element's atoms, and its marks are the means around their 10% and 90% points. Its count includes its share of the bonds, so a formally empty shell has one too.", "Energies are from the Fermi level, and states are counted down to −12 eV, or −17 for S 3p. A shell may have gaps between its marks, so its centre is a mean and needn't be a level. Weight in a distant band can pull a mark far out, and the centre too.", "Densities of states are of both spins, and are converged to about 5%, except beside narrow peaks and in dips. Those at the Fermi level are averaged over about 0.1 eV, so beside a steep edge they take in its tail.", "The rest of the states lies in shells that aren't named, such as most elements' outer s, or in no orbital, as between the atoms. Most metals' empty p shells aren't projected on, so their neighbours' counts and shares take in part of that weight.", "The remaining notes are on the crystal's structure and ground state.", "Without a U, r²SCAN can turn an insulating sulfide or selenide with moments into a metal, as r²SCAN did GaV₄S₈ in our tests, though most such metals had no gap in HSE06 either.", "r²SCAN can give a metal moments that are too large, or that the real one lacks, and can choose the wrong order."], "structure": {"cell": {"a": 6.531, "b": 4.563, "c": 6.607, "beta": 114.43}, "sites": [["Co", "2a", 0, 0, 0], ["Ru", "2d", 0.5, 0, 0.5], ["S", "4e", 0.189, 0.1888, 0.8154], ["S", "4e", 0.3046, 0.6959, 0.1954]], "relaxed_in": "r²SCAN", "starting_structure": "a calculated one from the Alexandria database"}, "values": {"filled_shells": {"Co 3d": {"electrons_per_atom": 7.7, "centre_eV": -2.14, "lower_mark_eV": -4.8, "upper_mark_eV": -1.0}, "Ru 4d": {"electrons_per_atom": 7.1, "centre_eV": -2.89, "lower_mark_eV": -6.4, "upper_mark_eV": -1.2}, "S 3p": {"electrons_per_atom": 4.3, "centre_eV": -5.23, "lower_mark_eV": -8.3, "upper_mark_eV": -2.2}}, "states_at_the_fermi_level_per_eV_per_atom": 0.073, "mean_states_per_eV_per_atom_in_ranges_from_the_fermi_level": {"−1.5 to 0 eV": 0.54, "−0.3 to 0 eV": 0.21, "0 to 0.3 eV": 0.085, "0 to 1.5 eV": 0.31}, "shares_at_the_fermi_level_percent": {"S 3p": 41, "Co 3d": 40, "Ru 4d": 11, "the rest": 8}, "states_at_the_fermi_level_per_eV_per_atom_of_its_element": {"Co 3d": 0.17, "Ru 4d": 0.05, "S 3p": 0.045}}, "ground_state": {"method": "r²SCAN", "program": "our DFT code", "energy_above_hull_meV_per_atom": 30, "magnetic_order": "ferromagnetic"}, "notes_on_the_results": {"notes": ["Within 1.5 eV of the Fermi level the density of states, per eV and atom and averaged over about 0.1 eV, is highest (1.65) at the lower end of that range. Within 1.5 eV of the Fermi level it is lowest (0.062) at +0.05 eV.", "The remaining notes are on the crystal's structure and ground state.", "Another structure of this formula, one from the Materials Project in space group P2_1/c too but with its atoms arranged differently, lies 15 meV per atom below the crystal."]}, "run_times": {"this_property": ["Our DFT code, r²SCAN single point with density of states (12 atoms, 288 k-points, 1,815-point k-mesh for the density of states, spin-polarised): 78 s on 16 vCPUs (AMD EPYC)."]}}